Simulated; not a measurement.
{"formula": "Sb2Se2S", "space_group": "R-3m", "property": "one free layer's structure and bands, and the energy to peel it off the crystal", "method": {"name": "r²SCAN+rVV10, with HSE06 for the gap that is marked so", "program": "dft", "known_error": "In our tests its exfoliation energies lay within the wide scatter of measurements for three crystals and 35% under the one measurement for a fourth, the gaps of 11 monolayers were on average a fifth narrower than tunnelling spectra give on a substrate (which itself narrows them), and the ionisation energies of three dichalcogenides were within 0.15 eV of the usual values on a substrate, so that with the narrow gaps their affinities came out 0.4 to 0.6 eV too large, while wide-gap BN's ionisation energy was 1.5 eV too small. Those tests were all without HSE06."}, "notes": ["Here k is in the reciprocal vectors of the layer's cell.", "The layer's other figures leave out spin–orbit coupling.", "The shortest contact between the crystal's layers is Se–Se.", "The layer was relaxed with about 14 Å of vacuum between its images, keeping its symmetry, and wasn't tested for distortions or unstable vibrations. Its cell is converged to about 0.3% by its stress, with any steps made between relaxations in fixed cells.", "The space group and the ground state are the bulk crystal's, as are the sizes of the errors in the later notes, though their warnings about the method hold for the layer too.", "The remaining notes are on the crystal's structure and ground state.", "With spin–orbit coupling a gap in r²SCAN+rVV10 is usually too narrow, so it needn't be nearer the real one than the gap without."], "caution": "Some of these results are doubtful; see the notes after them.", "structure": {"free_layer": {"layer_group_in_its_standard_setting": "p-3m1", "cell": {"a": 3.973, "b": 3.973, "gamma": 120.0}, "columns": ["element", "x", "y", "height_Å"], "atoms": [["Sb", 0.6667, 0.3333, -1.77], ["Sb", 0.3333, 0.6667, 1.77], ["Se", 0.3333, 0.6667, -3.335], ["Se", 0.6667, 0.3333, 3.335], ["S", 0.0, 0.0, 0.0]], "relaxed_in": "r²SCAN+rVV10"}, "bulk_crystal": {"cell": {"a": 3.984, "c": 28.557}, "sites": [["Sb", "6c", 0, 0, 0.395], ["Se", "6c", 0, 0, 0.2169], ["S", "3a", 0, 0, 0]], "relaxed_in": "r²SCAN+rVV10", "starting_structure": "a calculated one from the Alexandria database"}}, "values": {"exfoliation_energy_meV_per_Å2": 19.2, "exfoliation_energy_meV_per_atom": 53, "layer_band_gap_eV": 0.79, "layer_gap_is_direct": false, "layer_least_direct_gap_eV": 0.99, "layer_valence_top_at": "a point near k = (0.24, 0.02)", "layer_conduction_bottom_at": "Γ", "layer_band_gap_hse06_eV": 1.03, "layer_band_gap_with_spin_orbit_eV": 0.68, "layer_ionisation_energy_eV": 5.58, "layer_electron_affinity_eV": 4.79, "layer_magnetic_order": "none", "layer_thickness_between_outermost_nuclei_Å": 6.67, "layer_strain_when_freed_percent": -0.3, "layer_spacing_in_the_crystal_Å": 9.52, "shortest_contact_between_layers_Å": 3.68}, "ground_state": {"method": "r²SCAN+rVV10", "program": "dft", "energy_above_hull_meV_per_atom": 24, "magnetic_order": "none"}, "notes_on_the_results": {"notes": ["Where the edges lie is less sure than the gap, since other valleys may come close.", "In HSE06, by the DFT code, at the same positions and without spin–orbit coupling, the layer's gap is 1.03 eV, indirect by 0.16 eV. The crystal's gap in HSE06 is 0.31 eV.", "In the DFT code's r²SCAN+rVV10, the layer's gap is 0.68 eV with spin–orbit coupling and 0.79 eV without.", "The remaining notes are on the crystal's structure and ground state.", "Learned potentials relaxed some other structures of this formula and put them higher, and DFT didn't calculate them, so one may still be lower.", "In r²SCAN+rVV10, a gap as narrow as this crystal's is often half the real one, or less."]}, "run_times": {"this_property": ["r²SCAN+rVV10 single point, 8 runs (5 atoms): from 8 s to 31 s (both of those: 256 k-points) on 4 vCPUs (Intel Xeon), summing to 1.9 min.", "r²SCAN+rVV10 relaxation in a fixed cell, 3 runs (5 atoms, 64 k-points, cell with vacuum, 3 steps): 20 to 52 s each on 4 vCPUs, summing to 1.8 min.", "r²SCAN+rVV10 single point with band energies, 4 runs (5 atoms, 64 k-points, cell with vacuum): from 11 s (bands at 31 k-points) to 31 s (bands at 72 k-points) on 4 vCPUs (Intel Xeon), summing to 73 s.", "HSE06 single point with band energies, 4 runs (5 atoms, bands at 3 k-points): from 30 s (121 k-points) to 76 s (98 k-points, cell with vacuum) on 16 vCPUs, summing to 3.0 min.", "r²SCAN+rVV10+SOC single point with band energies, 2 runs (5 atoms, 98 k-points, cell with vacuum): 13 s (bands at 11 k-points) and 2.4 min (with a search for the band edges) on 16 vCPUs.", "Together these used 1.8 vCPU-hours."]}}